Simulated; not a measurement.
{"series": "on β-Si₃N₄(0001) with 6.0 NH₂ and 6.0 NH per nm²: a precursor of Si binds at N–H and loses I as HI", "what_changes": "the rest of the precursor", "about": "These values are gathered from the members' own records, and the series may have further members that aren't given here. A pair of members is compared in the methods that have both. The methods disagree on it if two put it in opposite orders, each by more than any stated margin, and it's otherwise too close to tell if one is within that margin. Signs are counted likewise. A percentage is null where the mean size is within the margin. Agreement between methods doesn't show that they're right.", "quantities": [{"quantity": "the adsorption energy, in eV", "methods_and_checks": ["Plane-wave PAW DFT on slabs in the DFT code, with no zero-point terms. A learned potential proposed the structures, r²SCAN+rVV10 converged them, and any other method is a single point on those. This sort of step missed our check against measurements. Against 4 measured apparent activation energies, of silanes with silica's OH and of water with Al–CH₃, with zero-point terms added, r²SCAN+rVV10 was off by 0.27 eV on average (31% of their mean size), and too low in 2. On the same structures the error was 0.26 eV (30%) in HSE06-D3(BJ), 0.28 eV (33%) in rev-vdW-DF2, 0.48 eV (56%) in RPBE. Of 5 differences over 0.3 eV between those cases, r²SCAN+rVV10 had the right sign in 3, and was off by 0.45 eV (55%) on average. One reference was measured in supercritical CO₂, and one is our slope through two measured rates. No barrier of a metal precursor, or on a nitride, was checked. As a rough test of energies, one molecule's ligand exchanges in r²SCAN+rVV10 released this share of a whole cycle's measured heat, which includes the film's condensation: 72% for Al₂O₃. RPBE has no dispersion term, so can put a state that dispersion binds, as it does a large adsorbed molecule, far too high. The methods' agreement is therefore also counted without it. A value “on a cluster” is a hybrid's on the slab, corrected to the named method on a cluster that is cut from it, and so isn't independent of that hybrid's."], "members": [{"member": "SiH₂I₂", "r²SCAN+rVV10": -0.64, "CCSD(T) on a cluster": -0.65, "HSE06-D3(BJ)": -0.9, "rev-vdW-DF2": -0.53, "RPBE": 0.53, "ωB97M-V": -0.69}, {"member": "SiI₄", "note": "Its own record lists a doubt.", "r²SCAN+rVV10": -0.51, "HSE06-D3(BJ)": -0.72, "rev-vdW-DF2": -0.45, "RPBE": 0.25, "ωB97M-V on a cluster": -0.66}], "agreement": {"margin": 0.03, "all methods but CCSD(T) on a cluster and RPBE and ωB97M-V on a cluster": {"on_each_member's_sign": {"agree": 2, "disagree": 0}, "on_each_pair's_order": {"agree": 1, "disagree": 0}}, "all methods": {"on_each_member's_sign": {"agree": 0, "disagree": 2}, "on_each_pair's_order": {"agree": 0, "disagree": 1}}, "HSE06-D3(BJ) against r²SCAN+rVV10": {"on_each_member's_sign": {"agree": 2, "disagree": 0}, "on_each_pair's_order": {"agree": 1, "disagree": 0}, "mean_difference": -0.235, "mean_absolute_difference_as_percent_of_the_mean_size": 40.9, "mean_absolute_difference_in_changes_between_members_as_percent_of_their_mean_size": 38.5}, "rev-vdW-DF2 against r²SCAN+rVV10": {"on_each_member's_sign": {"agree": 2, "disagree": 0}, "on_each_pair's_order": {"agree": 1, "disagree": 0}, "mean_difference": 0.085, "mean_absolute_difference_as_percent_of_the_mean_size": 14.8, "mean_absolute_difference_in_changes_between_members_as_percent_of_their_mean_size": 38.5}, "RPBE against r²SCAN+rVV10": {"on_each_member's_sign": {"agree": 0, "disagree": 2}, "on_each_pair's_order": {"agree": 0, "disagree": 1}, "mean_difference": 0.965, "mean_absolute_difference_as_percent_of_the_mean_size": 167.8, "mean_absolute_difference_in_changes_between_members_as_percent_of_their_mean_size": 315.4}}}, {"quantity": "the reaction energy, in eV", "methods_and_checks": ["Plane-wave PAW DFT on slabs in the DFT code, with no zero-point terms. A learned potential proposed the structures, r²SCAN+rVV10 converged them, and any other method is a single point on those. This sort of step missed our check against measurements. Against 4 measured apparent activation energies, of silanes with silica's OH and of water with Al–CH₃, with zero-point terms added, r²SCAN+rVV10 was off by 0.27 eV on average (31% of their mean size), and too low in 2. On the same structures the error was 0.26 eV (30%) in HSE06-D3(BJ), 0.28 eV (33%) in rev-vdW-DF2, 0.48 eV (56%) in RPBE. Of 5 differences over 0.3 eV between those cases, r²SCAN+rVV10 had the right sign in 3, and was off by 0.45 eV (55%) on average. One reference was measured in supercritical CO₂, and one is our slope through two measured rates. No barrier of a metal precursor, or on a nitride, was checked. As a rough test of energies, one molecule's ligand exchanges in r²SCAN+rVV10 released this share of a whole cycle's measured heat, which includes the film's condensation: 72% for Al₂O₃. RPBE has no dispersion term, so can put a state that dispersion binds, as it does a large adsorbed molecule, far too high. The methods' agreement is therefore also counted without it. A value “on a cluster” is a hybrid's on the slab, corrected to the named method on a cluster that is cut from it, and so isn't independent of that hybrid's."], "members": [{"member": "SiH₂I₂", "r²SCAN+rVV10": -0.16, "CCSD(T) on a cluster": -0.26, "HSE06-D3(BJ)": -0.28, "rev-vdW-DF2": -0.15, "RPBE": 0.34, "ωB97M-V": -0.23}, {"member": "SiI₄", "note": "Its own record lists a doubt.", "r²SCAN+rVV10": -0.36, "HSE06-D3(BJ)": -0.63, "rev-vdW-DF2": -0.3, "RPBE": 0.57, "ωB97M-V on a cluster": -0.64}], "agreement": {"margin": 0.03, "all methods but CCSD(T) on a cluster and RPBE and ωB97M-V on a cluster": {"on_each_member's_sign": {"agree": 2, "disagree": 0}, "on_each_pair's_order": {"agree": 1, "disagree": 0}}, "all methods": {"on_each_member's_sign": {"agree": 0, "disagree": 2}, "on_each_pair's_order": {"agree": 0, "disagree": 1}}, "HSE06-D3(BJ) against r²SCAN+rVV10": {"on_each_member's_sign": {"agree": 2, "disagree": 0}, "on_each_pair's_order": {"agree": 1, "disagree": 0}, "mean_difference": -0.195, "mean_absolute_difference_as_percent_of_the_mean_size": 75.0, "mean_absolute_difference_in_changes_between_members_as_percent_of_their_mean_size": 75.0}, "rev-vdW-DF2 against r²SCAN+rVV10": {"on_each_member's_sign": {"agree": 2, "disagree": 0}, "on_each_pair's_order": {"agree": 1, "disagree": 0}, "mean_difference": 0.035, "mean_absolute_difference_as_percent_of_the_mean_size": 13.5, "mean_absolute_difference_in_changes_between_members_as_percent_of_their_mean_size": 25.0}, "RPBE against r²SCAN+rVV10": {"on_each_member's_sign": {"agree": 0, "disagree": 2}, "on_each_pair's_order": {"agree": 0, "disagree": 1}, "mean_difference": 0.715, "mean_absolute_difference_as_percent_of_the_mean_size": 275.0, "mean_absolute_difference_in_changes_between_members_as_percent_of_their_mean_size": 215.0}}}]}